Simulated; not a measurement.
{"formula": "NaLuBeSe3", "space_group": "Cmcm", "property": "refractive index and optical absorption", "method": {"name": "r²SCAN by independent particles, moved to HSE06's gap, without excitons, local fields, phonons or spin–orbit coupling", "program": "dft", "known_error": "In our tests on 54 crystals with direct gaps over 1.2 eV, it missed the refractive index measured below the gap by 3% on average, while Abbe numbers were about a quarter too high, and absorption near the edge was often only half the measured."}, "notes": ["The onsets share the error of HSE06's gap. In our tests on 150 semiconductors to which it gave 1 to 4 eV, HSE06 missed the measured gap by 0.3 eV on average, and was up to about 1 eV too narrow in ionic ones.", "Coordinates of k are in the reciprocal axes of the conventional cell.", "The remaining notes are on the crystal's structure and ground state.", "The gap in r²SCAN is typically 20 to 30% too narrow, by our tests."], "caution": "Some of these results are doubtful; see the notes after them.", "values": {"refractive_index_at_long_wavelengths": 2.34, "electronic_permittivity": 5.45, "refractive_index_at_589_nm": 2.46, "refractive_index_at_589_nm_by_polarisation": {"along a": 2.52, "along b": 2.36, "along c": 2.49}, "birefringence_at_long_wavelengths": 0.121, "birefringence_at_589_nm": 0.162, "abbe_number": 14, "onset_of_direct_absorption_at_1_per_μm_eV": 3.12, "onset_above_band_gap_eV": 0.15, "onset_of_direct_absorption_at_10_per_μm_eV": 3.68, "direct_absorption_at_589_nm_per_μm": 0, "efficiency_of_an_ideal_solar_cell_0.5_μm_thick_by_direct_absorption_percent": 3.2}, "structure": {"cell": {"a": 3.889, "b": 13.394, "c": 10.639}, "sites": [["Na", "4c", 0, 0.2479, 0.25], ["Lu", "4a", 0, 0, 0], ["Be", "4c", 0, 0.535, 0.25], ["Se", "4c", 0, 0.93, 0.25], ["Se", "8f", 0, 0.3681, 0.5804]], "relaxed_in": "r²SCAN", "starting_structure": "a calculated one from the Open Quantum Materials Database"}, "ground_state": {"method": "r²SCAN", "program": "dft", "energy_above_hull_meV_per_atom": 79, "magnetic_order": "none"}, "notes_on_the_results": {"notes": ["Every transition is moved up by 0.45 eV, which makes the least direct gap 3.06 eV, as in HSE06. The band gap in HSE06 is 2.97 eV, and without phonons nothing is absorbed between the two.", "The transition across r²SCAN's least direct gap, at the zone-boundary point k = (0, 1, 0), is allowed: its Kane energy 2|p|²/m is 1.07 eV, as a mean over polarisations (3.2 along a, 0.00 along b and 0.00 along c).", "Some polarisation reaches 1 per μm at 3.07 eV, and at 3.56 eV all of them do, a spread of 0.49 eV. By axis, it is first reached at 3.07 eV along a, 3.56 eV along b and 3.41 eV along c.", "Up to 10 eV, the mean ε₂, smoothed by 0.1 eV, has peaks of 1.6 at 3.8 eV, 8.0 at 5.0 eV and 8.3 at 7.4 eV.", "Sunlight (AM1.5G) offers 2.0 mA/cm² above the band gap of 2.97 eV, of which a film 500 nm thick on a mirror, with no reflection at its front, absorbs 1.3 by direct transitions. With only the radiative loss of a perfect absorber with that gap, a film's efficiency would be 3.2%.", "Spin–orbit coupling, which is left out, narrows the least direct gap by 0.14 eV, and may move the onsets by as much."]}, "run_times": {"this_property": ["HSE06 single point with band energies (12 atoms, 48 k-points, bands at 1 k-point): 29 s on 16 vCPUs (Intel Xeon).", "r²SCAN single point with independent-particle optics (12 atoms, 80 k-points, 40-point k-mesh for the optics, 146 bands, k·p interpolation between the k-points): 1.8 min on 4 vCPUs (Intel Xeon).", "r²SCAN single point with independent-particle optics (12 atoms, 80 k-points, 1 k-point for the optics, 34 empty bands): 34 s on 4 vCPUs (Intel Xeon).", "Together these used 17 vCPU-minutes."]}}